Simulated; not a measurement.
{"formula": "Sc2CH2", "space_group": "P-3m1", "property": "relaxed structure and formation energy", "method": {"name": "r²SCAN", "program": "dft", "known_error": "On compounds other than oxides and halides in our tests, it missed measured formation enthalpies by 0.06 eV per atom and volumes by 1.6% on average. Its competing phases and elements may have used any of our builds. Put on one zero, their energies agreed within 0.13 meV per atom in nine of ten, but about one magnetic run in fifty ended in another state."}, "notes": ["A learned potential took the relaxation's first steps, and DFT finished it. No distortion of lower symmetry was looked for, except any that an order of spins or orbitals brings, so the crystal may be unstable against one.", "The hull is built from a list of measured and predicted phases of these elements, in the same method. Most of those were relaxed by a learned potential and then loosely by DFT, which in a few left the potential's cell as it was.", "In our tests the cohesive energies of 22 transition metals missed by 0.4 eV per atom on average, and a compound carries its elements' errors in proportion.", "The states at the Fermi level are averaged over about 0.1 eV.", "The formation energy leaves out zero-point energy, which matters with so much hydrogen.", "The formation energy is relative to hcp Sc (ferromagnetic in r²SCAN, unlike the real metal; the moments lower that metal by about 40 meV per Sc atom), graphite and H₂ molecules.", "Our list of phases has no other structure of this formula, so none was compared."], "structure": {"cell": {"a": 3.364, "c": 5.497}, "sites": [["Sc", "2d", "1/3", "2/3", 0.2249], ["C", "1a", 0, 0, 0], ["H", "2d", "1/3", "2/3", 0.611]], "relaxed_in": "r²SCAN", "before_relaxation": {"source": "a calculated one, made by putting other elements into a structure from the Materials Project or the Crystallography Open Database and relaxing it with the learned potential PET-OMat", "space_group": "P-3m1", "cell": {"a": 3.368, "c": 5.509}, "sites": [["Sc", "2d", "1/3", "2/3", 0.2241], ["C", "1a", 0, 0, 0], ["H", "2d", "1/3", "2/3", 0.6102]]}}, "values": {"formation_energy_eV_per_atom": -0.745, "energy_above_hull_meV_per_atom": 0, "cohesive_energy_eV_per_atom": 4.81, "band_gap_eV": 0.0, "states_at_fermi_level_per_eV_per_atom": 0.1, "unenhanced_sommerfeld_coefficient_mJ_per_K2_per_mol_of_atoms": 0.24, "density_g_per_cm3": 3.2, "volume_Å3_per_atom": 10.77, "magnetic_order": "none", "dimensions_of_bonding": 3, "is_polar": false, "nearest_neighbours_Å": {"Sc–H": 2.12, "Sc–C": 2.3}, "neighbours": {"Sc": "4 H (1 at 2.12 and 3 at 2.14 Å), 3 C at 2.30 Å and 12 Sc (3 at 3.14, 6 at 3.36 and 3 at 3.59 Å)", "C": "6 Sc at 2.30 Å", "H": "4 Sc (1 at 2.12 and 3 at 2.14 Å)"}, "lowest_mixture_of_other_formulas": [{"formula": "ScH2", "space_group": "Fm-3m", "share_of_atoms": 0.48, "formation_energy_eV_per_atom": -0.749, "structure_is_from": "the Materials Project"}, {"formula": "Sc3C2H", "space_group": "Immm", "share_of_atoms": 0.48, "formation_energy_eV_per_atom": -0.727, "structure_is_from": "Alexandria"}, {"formula": "C", "share_of_atoms": 0.04}], "energy_above_that_mixture_meV_per_atom": -36}, "notes_on_the_results": {"notes": ["Through its 3 C and 4 H, Sc shares edges with 12 Sc, and corners with 3 Sc.", "The relaxed crystal is itself among the listed phases, one built by analogy.", "No lower state came from starting with parallel spins.", "Its electrons could fill whole bands, but these overlap the next by at least 1.45 eV."]}, "run_times": {"relaxation_and_ground_state": ["The learned potential PET-MAD, first guess at the structure, which DFT may not use (5 atoms): 10 s on 4 vCPUs (AMD EPYC).", "r²SCAN single point, 5 runs (5 atoms): from 3 s (756 k-points, light settings) to 7 s (240 k-points, spin-polarised) on 4 vCPUs, summing to 24 s.", "r²SCAN relaxation (5 atoms, 847 k-points, 6 steps): 17 s on 4 vCPUs (Intel Xeon Platinum 8259CL).", "r²SCAN single point with band energies (5 atoms, 972 k-points, bands at 433 k-points): 8 s on 4 vCPUs (AMD EPYC 9R45).", "Together these used 3.9 vCPU-minutes."]}}